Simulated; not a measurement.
{"formula": "C5H9ErN2O8", "space_group": "C222_1", "property": "large polarons", "method": {"name": "r²SCAN+rVV10, by Fröhlich's model and Feynman's solution of it, from the band masses, the Born charges and the vibrations at Γ, with the response to a field in r²SCAN", "program": "our DFT code", "known_error": "In our tests on six simple semiconductors and halides, the electrons' coupling lay within 20% of the value that follows from measurements in five (listed by Devreese, arXiv:cond-mat/0004497) and was half of it in CuCl (whose measured phonon we took from memory), and holes, edges of d or f bands and compounds of Pb, Bi or Po weren't tested; none of those tests used our PAW files with 4f in the core."}, "notes": ["With 4f held in the core, the band edges are those of the other electrons, and the real crystal may have a 4f level between them.", "Masses are in electron masses, at the polar phonons' energy from each band edge, and α is the Fröhlich coupling. The model leaves out short-range forces, which can trap a carrier whatever its α.", "Here k is in the reciprocal vectors of the cell that is given.", "The remaining notes are on the crystal's structure and ground state.", "Er is calculated as trivalent, with its 4f electrons held in the core, so their moment and levels are left out. Its PAW file is pslibrary's, regenerated with an added f projector that was set by agreement with VASP.", "The gap in r²SCAN+rVV10 is usually too narrow, but the 4f levels that are left out, above all Pr's and Tb's, can really lie inside a wide gap, and make the real one narrower still."], "caution": "Some of these results are doubtful; see the notes after them.", "structure": {"cell": {"a": 6.579, "b": 18.25, "c": 8.317}, "sites": [["N", "8c", 0.1413, 0.0603, 0.1664], ["H", "4a", 0.7463, 0, 0], ["H", "4b", 0, 0.1532, 0.25], ["H", "4b", 0, 0.8117, 0.25], ["H", "8c", 0.16, 0.0048, 0.1725], ["H", "8c", 0.2034, 0.2092, 0.4449], ["H", "8c", 0.2388, 0.0913, 0.0997], ["Er", "4b", 0, 0.3567, 0.25], ["C", "4a", 0.5785, 0, 0], ["C", "4b", 0, 0.0935, 0.25], ["C", "4b", 0, 0.872, 0.25], ["C", "8c", 0.2322, 0.2558, 0.5265], ["O", "8c", 0.0128, 0.4492, 0.429], ["O", "8c", 0.1664, 0.0959, 0.727], ["O", "8c", 0.1735, 0.318, 0.4821], ["O", "8c", 0.1777, 0.2566, 0.1567]], "relaxed_in": "r²SCAN+rVV10", "starting_structure": "a measured one from the Crystallography Open Database"}, "values": {"electron_frohlich_coupling": null, "electron_polaron_binding_meV": null, "electron_polaron_mass_m_e": null, "hole_frohlich_coupling": 10.0, "hole_polaron_binding_meV": null, "hole_polaron_mass_m_e": null, "mean_longitudinal_polar_phonon_meV": 45}, "ground_state": {"method": "r²SCAN+rVV10", "program": "our DFT code", "energy_above_hull_meV_per_atom": 123, "magnetic_order_without_4f_moments": "none"}, "notes_on_the_results": {"notes": ["ε∞ is 2.50 and ε₀ is 5.99, and 1/ε∞ − 1/ε₀, as a mean over directions, is 0.233. The longitudinal polar modes that screen most lie between 22 and 207 meV. One mean stands for them only roughly.", "Electrons, at the zone-boundary point k = (0.5, 0.5, 0): by our interpolation, one of their bands is flat, or curves the other way, in some direction, so no mass is given, and the model isn't applied.", "Holes, at Γ: the conductivity mass is 4.7, and α uses ⟨√m⟩² = 4.9. Summed over the polar modes, α is 10.01, and with a mean phonon of 44 meV the length √(ħ/2mω) is 4.2 Å. The polaron is bound by 593 meV, and its mass is 990. With the band's anisotropy, the coupling adds to the polaron's mass, to first order, as α = 14.34 would in a round band. By direction and band, the masses run from about 1.6 to 23 or more, so one mass stands for them only roughly. The polaron's binding and mass count as no value, since so strongly coupled a carrier may well trap itself and hop, which a large polaron's model doesn't describe. Many carriers would lie further from the edge than the band was followed, so the conductivity mass and the polaron's mass are rough. At the zone-boundary point k = (0.5, 0.5, 0) the valence bands are within 0.04 eV of this edge, which a parabola with that conductivity mass wouldn't be, so the holes' values are rough.", "Each band within 0.12 eV of an edge is calculated out to 0.4 Å⁻¹ from it, and interpolated smoothly between the calculated directions. The conductivity mass is from the carriers' mean squared speed in those bands, by Boltzmann's weights. Their kT is set to two fifths of the phonons' energy, so that a parabolic band's current would be carried at that energy.", "For the coupling and the range of masses, a band is taken as a parabola in each direction, which understates α and the polaron's mass where it flattens further out. Where it doesn't reach the phonons' energy, the parabola is fitted where it comes nearest to that, and is rough. In the coupling, a split-off band counts by its Boltzmann factor at 300 K, or is left out if it's over 0.04 eV away and flat in some direction. A polaron's mass is the conductivity mass times the factor that Feynman's whole solution gives for the ellipsoid that best fits its band.", "The lowest vibration at Γ, at 43 cm⁻¹, is too near zero to tell whether the crystal would distort."]}, "run_times": {"this_property": ["Our DFT code, r²SCAN+rVV10 finite-difference Γ-point phonons with their ground state (50 atoms, 24 k-points): 74 min on 16 vCPUs (Intel Xeon).", "Our DFT code, r²SCAN DFPT permittivity and Born charges with their ground state (50 atoms, 24 k-points): 3.1 min on 16 vCPUs (Intel Xeon).", "Our DFT code, r²SCAN+rVV10 single point with band energies, 2 runs (50 atoms, 24 k-points): 29 s (bands at 56 k-points) and 34 s (bands at 91 k-points) on 16 vCPUs (Intel Xeon).", "Our DFT code, r²SCAN+rVV10 single point with band energies (50 atoms, 24 k-points, bands at 169 k-points): 49 s on 16 vCPUs (Intel Xeon).", "Together these used 21 vCPU-hours."]}}